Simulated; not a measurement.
{"formula": "Li2HgPdF8", "space_group": "Cmmm", "property": "effective masses", "method": {"name": "r²SCAN without spin–orbit coupling or phonons, as the bare bands' conductivity masses, averaged over each edge's carriers at 300 K", "program": "Our DFT code and BoltzTraP2 26.3.1"}, "notes": ["A carrier's mass is the harmonic mean over directions.", "The distance to the next band is the least at one k-point, among the states within 0.1 eV of the edge.", "Spin–orbit coupling on its heavy atoms can change the masses markedly.", "Values are capped at 50 mₑ. A heavier mass is only rough, and the interpolation's noise can make it far too light.", "Coordinates of k are in the reciprocal axes of the conventional cell.", "The remaining notes are on the crystal's structure and ground state.", "In our tests on compounds of Rh, Ir, Pd, Pt or Au with oxygen or a halogen, the gap in r²SCAN was typically 30 to 50% narrower than HSE06's, which may itself be too wide."], "caution": "Some of these results are doubtful; see the notes after them.", "structure": {"cell": {"a": 6.559, "b": 6.568, "c": 6.912}, "sites": [["Li", "4k", 0, 0, 0.2499], ["Hg", "2b", 0.5, 0, 0], ["Pd", "2c", 0.5, 0, 0.5], ["F", "4g", 0.1851, 0, 0], ["F", "4h", 0.2082, 0, 0.5], ["F", "8n", 0, 0.2975, 0.2998]], "relaxed_in": "r²SCAN", "starting_structure": "a calculated one from the Alexandria database"}, "values": {"electron_mass_mₑ": 14, "electron_masses_by_direction_mₑ": {"along c": 5.5, "along b": "over 50", "along a": "over 50"}, "electron_density_of_states_mass_mₑ": 23, "effective_density_of_conduction_states_at_300_K_per_cm3": 2.7e+21, "conduction_bottom_at": "zone-boundary point k = (0, 0, 0.5)", "distance_to_the_next_conduction_band_eV": 0.02, "hole_mass_mₑ": 2.2, "hole_masses_by_direction_mₑ": {"along a": 1.3, "along c": 2.0, "along b": 10}, "hole_density_of_states_mass_mₑ": 4.2, "effective_density_of_valence_states_at_300_K_per_cm3": 2.2e+20, "valence_top_at": "zone-boundary point k = (0.5, 0.5, 0)", "distance_to_the_next_valence_band_eV": 0.65}, "ground_state": {"method": "r²SCAN", "program": "our DFT code", "energy_above_hull_meV_per_atom": 49, "magnetic_order": "none"}, "repeats": [{"of": "a calculation of effective masses", "report": ["Carrier masses, on the structure that our DFT code relaxed, by BoltzTraP2 on VASP's bands in r²SCAN without spin–orbit coupling, whose gap is 1.76 eV. They are averaged over the carriers in all of a band edge's valleys at 300 K, with one relaxation time. Below, k is in the reciprocal axes of the conventional cell.", "Electrons, whose edge lies at a point near k = (0, 0.2, 0.5): 5.55 mₑ along c, 58 along b and 110 along a, with a harmonic mean of 14.6. Their density-of-states mass, with all bands and valleys, is 22.8 mₑ. At the edge's own wavevector, the next band lies 0.20 eV higher. Among the states within 0.1 eV of the edge, that vertical distance falls to about 0.02 eV.", "Holes, whose edge lies at the zone-boundary point k = (0.5, 0.5, 0): 1.29 mₑ along a, 2.05 along c and 10.3 along b, with a harmonic mean of 2.20. Their density-of-states mass, with all bands and valleys, is 4.19 mₑ. At the edge's own wavevector, the next band lies 0.97 eV lower. Among the states within 0.1 eV of the edge, that vertical distance falls to about 0.65 eV.", "A mass over 50 mₑ is only rough, and the interpolation's noise can make it far too light.", "Each run chooses its own uniform k-mesh, which here has 392 points, so part of any difference from another run may be the mesh's."], "run_times": {"this_calculation": ["BoltzTraP2, band interpolation and Boltzmann transport (12 atoms, 3 bands, 441 irreducible k-points): 5 s on 4 vCPUs (Intel Xeon)."]}}], "notes_on_the_results": {"notes": ["Electrons, whose edge lies at the zone-boundary point k = (0, 0, 0.5): 5.53 mₑ along c, 56 along b and 110 along a, with a harmonic mean of 14.4. Their density-of-states mass, with all bands and valleys, is 22.7 mₑ. At the edge's own wavevector, the next band lies 0.22 eV higher. Among the states within 0.1 eV of the edge, that vertical distance falls to about 0.02 eV.", "The gap of these bands, 1.77 eV, is well under HSE06's with spin–orbit coupling, 3.15, so their edges may be other states than the real ones, or have other shapes."], "on_the_method": {"known_error": "We have no test on bands as narrow as its electrons', whose masses depend strongly on the functional, and whose real carriers often hop as small polarons."}}, "run_times": {"this_property": ["Our DFT code, r²SCAN single point with band energies, 2 runs (12 atoms, 72 k-points): 9 s (bands at 80 k-points) and 11 s (bands at 1 k-point) on 4 vCPUs (Intel Xeon).", "Our DFT code, r²SCAN single point with band energies, 4 runs (12 atoms, 72 k-points): from 6 s (bands at 123 k-points) to 10 s (bands at 320 k-points) on 16 vCPUs (Intel Xeon), summing to 32 s.", "BoltzTraP2, band interpolation and Boltzmann transport (12 atoms, 3 bands, 449 irreducible k-points): 8 s on 4 vCPUs (Intel Xeon).", "Together these used 10 vCPU-minutes."]}}